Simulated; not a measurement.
{"formula": "BiSc2IrO8", "space_group": "Cmmm", "property": "lattice thermal conductivity", "of": {"temperature_K": 300}, "method": {"name": "the phonons' Boltzmann equation with three-phonon, four-phonon and isotope scattering but none by spins, and wave-like tunnelling between branches, on forces from r²SCAN", "program": "The DFT code, phono3py 4.13 and FourPhonon 1.3, with our own scripts for the force constants", "known_error": "In our test of r²SCAN near 300 K on 44 crystals that are bonded in three dimensions, it lay typically 13% above single crystals' measured values and 50% above polycrystals', and one in ten was off by a factor of 2. None of those was a metal or a magnet, or held hydrogen."}, "notes": ["The conductivity is a mean over directions, for the perfect lattice as it is at 0 K, whether or not that survives to this temperature.", "The force constants were fitted to the forces in 58 randomly displaced supercells, with Born charges found by perturbation theory with PBEsol+U, on the crystal as relaxed in that, with a U of 2.5 eV on Ir.", "The forces are those of the antiferromagnetic state that was calculated, at 0 K. Heat that the spins carry is left out, and so is their scattering of phonons. That scattering would lower the lattice's part, above all where the spins are disordered. In our test at 300 K, MnF₂, MnO and MnTe, and NiO and Fe₂O₃ with a U, came out at 0.7 to 1.4 times their measured conductivities, but Cr₂O₃ at 3.4 times.", "The strongest bonds set the cubic forces' share, which says little of a loosely held atom.", "The carriers' medians are weighted by the heat that each mode carries, and that of the free path needn't be the product of the other two. These medians follow whichever modes still carry the heat, so more scattering can raise them.", "Branches are counted from the lowest at each wavevector.", "The phonons' mesh has 686 wavevectors, and a listed mode's share of the heat is that of all its equivalent wavevectors together. The modes nearest Γ also stand for the longer waves that the mesh misses, so their shares, and those of the lowest frequencies, depend on the mesh.", "Tunnelling between branches is in the conductivity, and is left out of the shares of the heat and of the medians.", "The grains' walls are taken to scatter every phonon. The values by axis within one grain include tunnelling.", "The crystal is taken as perfectly ordered, and any mixing of its elements on one kind of site, as in a solid solution, would usually lower the conductivity, and greatly if their masses differ widely.", "The heat capacity and the diffusivity too are the vibrations' alone.", "Wavevectors q are in the reciprocal axes of the conventional cell.", "The vibrations are calculated without spin–orbit coupling, which can shift them with such heavy atoms.", "The remaining notes are on the crystal's structure and ground state.", "The magnetic orders were compared without spin–orbit coupling, which is strong on Ir, and can change which is lowest.", "r²SCAN can choose the wrong magnetic order, or give one to a crystal that really has none."], "caution": "The crystal's structure or ground state is in some doubt; see the notes after the results.", "values": {"conductivity_W_per_m_K": 19, "conductivity_by_axis_W_per_m_K": {"a": 16, "b": 13, "c": 27}, "isotopically_pure_conductivity_W_per_m_K": 19, "conductivity_in_100_nm_grains_W_per_m_K": 10, "conductivity_by_axis_within_one_100_nm_grain_W_per_m_K": {"a": 8.5, "b": 7.3, "c": 15}, "frequency_below_which_heat_is_carried_in_100_nm_grains_cm-1": {"50%": 104, "90%": 254}, "percent_of_heat_by_the_lowest_three_branches_in_100_nm_grains": 58, "lattice_thermal_diffusivity_mm2_per_s": 7.2, "isochoric_heat_capacity_MJ_per_m3_K": 2.59, "heat_carriers": {"median_free_path_nm": 63, "median_speed_km_per_s": 3.3, "median_lifetime_ps": 19, "percent_of_heat_capacity_that_carries_half_the_heat": 1.4}, "frequency_below_which_heat_is_carried_cm-1": {"50%": 72, "90%": 205}, "percent_of_heat_by_frequency_cm-1": {"0 to 50": 25, "50 to 100": 41, "100 to 150": 16, "150 to 200": 7, "200 to 250": 5, "250 to 300": 2, "over 300": 4}, "percent_of_heat_by_branch": {"1": 29, "2": 26, "3": 19, "4": 6, "5": 4, "6": 1, "7 to 36": 14}, "modes_that_carry_the_most_heat": [{"branch": 3, "at": "q = (0, 0, 1/7)", "equivalent_wavevectors": 2, "frequency_cm-1": 55, "speed_km_per_s": 7.3, "lifetime_ps": 72, "percent_of_heat": 3.2}, {"branch": 2, "at": "q = (0, 1/7, 0)", "equivalent_wavevectors": 2, "frequency_cm-1": 22, "speed_km_per_s": 3.1, "lifetime_ps": 410, "percent_of_heat": 3.0}, {"branch": 1, "at": "q = (0, 0, 1/7)", "equivalent_wavevectors": 2, "frequency_cm-1": 24, "speed_km_per_s": 3.2, "lifetime_ps": 320, "percent_of_heat": 2.8}, {"branch": 1, "at": "q = (1/7, 0, 1/7)", "equivalent_wavevectors": 4, "frequency_cm-1": 28, "speed_km_per_s": 2.9, "lifetime_ps": 180, "percent_of_heat": 2.1}, {"branch": 3, "at": "q = (1/7, 1/7, 1/7)", "equivalent_wavevectors": 8, "frequency_cm-1": 76, "speed_km_per_s": 5.9, "lifetime_ps": 21, "percent_of_heat": 1.8}, {"branch": 3, "at": "q = (0, 1/7, 1/7)", "equivalent_wavevectors": 4, "frequency_cm-1": 66, "speed_km_per_s": 6.3, "lifetime_ps": 32, "percent_of_heat": 1.8}, {"branch": 1, "at": "q = (1/7, 1/7, 0)", "equivalent_wavevectors": 4, "frequency_cm-1": 34, "speed_km_per_s": 3.3, "lifetime_ps": 120, "percent_of_heat": 1.7}, {"branch": 3, "at": "q = (1/7, 1/7, 0)", "equivalent_wavevectors": 4, "frequency_cm-1": 56, "speed_km_per_s": 6.4, "lifetime_ps": 29, "percent_of_heat": 1.6}], "heat_capacity_weighted_anharmonic_linewidth_percent_of_frequency": 1.2, "cubic_forces_at_classical_thermal_displacements_percent_of_harmonic": 14, "four_phonon_percent_of_heat_carrying_phonons_scattering": 4, "tunnelling_percent_of_conductivity": 2}, "structure": {"cell": {"a": 6.674, "b": 6.835, "c": 6.43}, "sites": [["Bi", "2a", 0, 0, 0], ["Sc", "4l", 0, 0.5, 0.2544], ["Ir", "2d", 0, 0, 0.5], ["O", "4g", 0.3119, 0, 0], ["O", "4h", 0.2873, 0, 0.5], ["O", "8n", 0, 0.1889, 0.2697]], "relaxed_in": "r²SCAN", "starting_structure": "a calculated one from the Alexandria database"}, "ground_state": {"method": "r²SCAN", "program": "dft", "energy_above_hull_meV_per_atom": 0, "magnetic_order": "antiferromagnetic"}, "notes_on_the_results": {"notes": ["The conductivity would be 5% higher without four-phonon scattering, and unchanged in the relaxation-time approximation.", "Our own correction for the longest sound waves, which phono3py's mesh samples poorly, gives 13% of the conductivity.", "By the fitted force constants, the lowest optical mode at Γ is 109 cm⁻¹, moving the atoms mostly along b, with 58% of its kinetic energy on Bi, 31% on Ir and 11% on O; and the lowest mode of the waves that double the cell, at q = (1, 0, 1/2), is 57 cm⁻¹, moving the atoms mostly along b, with 85% of its kinetic energy on Bi. A mode can be low because its atoms are heavy, so these shares needn't show which atom is held most loosely.", "A separate calculation of its harmonic spectrum, by frozen waves, found no imaginary mode at its own wavevectors.", "The remaining notes are on the crystal's structure and ground state.", "Without a U, the gap in r²SCAN of a compound with moments on an open d shell can be several times too narrow."]}, "run_times": {"this_property": ["Drawing of randomly displaced supercells: 3 s on 4 vCPUs (AMD EPYC).", "r²SCAN single point, 62 runs (spin-polarised): from 15 s (72 atoms, 2×2×2 k-mesh) to 89 s (120 atoms, 12 k-points) on 16 vCPUs, summing to 47 min.", "PBEsol+U single point, 4 runs (24 atoms, spin-polarised): from 9 s (16 k-points, light settings) to 16 s (32 k-points) on 4 vCPUs (AMD EPYC), summing to 49 s.", "PBEsol+U single point (24 atoms, 128 k-points, spin-polarised): 12 s on 16 vCPUs (AMD EPYC).", "PBEsol+U search for the lowest filling of the orbitals, 2 runs (24 atoms, 16 k-points, spin-polarised, light settings): 11 to 15 s each on 4 vCPUs (AMD EPYC).", "PBEsol+U relaxation (24 atoms, 72 k-points, spin-polarised, 6 steps): 16 s on 16 vCPUs (AMD EPYC).", "PBEsol+U single point with band energies, 3 runs (24 atoms, 128 k-points, spin-polarised): from 13 s (bands at 15 k-points) to 26 s (bands at 96 k-points) on 16 vCPUs (AMD EPYC), summing to 56 s.", "PBEsol+U DFPT permittivity and Born charges with their ground state (24 atoms, 128 k-points, further k-points of its own for the field's response, spin-polarised): 64 s on 16 vCPUs (AMD EPYC).", "phono3py and FourPhonon, phonon Boltzmann transport with three-phonon scattering and randomly sampled four-phonon processes, after a fit of force constants to given forces (12 atoms, 686 three-phonon q-points): 5.5 min on 16 vCPUs (AMD EPYC).", "Together these used 15 vCPU-hours."]}}